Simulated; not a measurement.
{"formula": "Sr3La3Zn2RuO12", "space_group": "Cm", "property": "piezoelectric response", "method": {"name": "r²SCAN, from the Berry phases and stresses of strained cells, the Born charges and the vibrations at Γ, at 0 K", "program": "dft", "known_error": "In our tests of r²SCAN on three crystals like wurtzite, d₃₃ was 2 to 20% from the measured one, and a soft crystal's coefficients, or those whose electrons' and atoms' parts largely cancel, can be much further off; none of those tests was on a magnet."}, "notes": ["The remaining notes are on the crystal's structure and ground state.", "r²SCAN can choose the wrong magnetic order, or give one to a crystal that really has none."], "caution": "Some of these results are doubtful; see the notes after them.", "structure": {"cell": {"a": 12.683, "b": 5.532, "c": 10.441, "beta": 127.2}, "sites": [["Sr", "2a", 0, 0, 0], ["Sr", "2a", 0.0498, 0, 0.6666], ["Sr", "2a", 0.3349, 0, 0.6617], ["La", "2a", 0.3743, 0, 0.3084], ["La", "2a", 0.6559, 0, 0.3139], ["La", "2a", 0.7253, 0, 0.0074], ["Zn", "2a", 0.0347, 0, 0.3291], ["Zn", "2a", 0.3624, 0, 0.9933], ["Ru", "2a", 0.6886, 0, 0.6606], ["O", "2a", 0.1939, 0, 0.0086], ["O", "2a", 0.2089, 0, 0.3421], ["O", "2a", 0.5385, 0, 0.6763], ["O", "2a", 0.541, 0, 0.0023], ["O", "2a", 0.8298, 0, 0.3047], ["O", "2a", 0.8376, 0, 0.6429], ["O", "4b", 0.0975, 0.257, 0.4953], ["O", "4b", 0.2731, 0.2547, 0.8226], ["O", "4b", 0.4434, 0.2484, 0.1646]], "relaxed_in": "r²SCAN", "starting_structure": "a calculated one from the Materials Project"}, "values": {"largest_longitudinal_e_C_per_m2": null, "largest_longitudinal_d_pC_per_N": null, "largest_shear_d_pC_per_N": null, "size_of_hydrostatic_d_pC_per_N": null, "largest_longitudinal_g_mV_m_per_N": null, "largest_thickness_coupling_k2_percent": null, "largest_shear_thickness_coupling_k2_percent": null, "largest_clamped_film_e31f_C_per_m2": null, "largest_harvesting_figure_GPa": null, "e_C_per_m2": null, "d_pC_per_N": null}, "ground_state": {"method": "r²SCAN", "program": "dft", "energy_above_hull_meV_per_atom": 18, "magnetic_order": "antiferromagnetic"}, "notes_on_the_results": {"notes": ["No reliable coefficients were found. The lowest vibration at Γ has a frequency of 33i cm⁻¹, which is within its error of zero, so the calculation can't tell whether the crystal would distort. That vibration's kinetic energy is 57% La and 42% O.", "The remaining notes are on the crystal's structure and ground state.", "Without a U, the gap in r²SCAN of a compound with moments on an open d shell can be several times too narrow.", "The ground state leaves out spin–orbit coupling, which is strong on Ru, and can change or remove the moments, and with them the order and any gap."]}, "run_times": {"this_property": ["r²SCAN finite-difference Γ-point phonons with their ground state (42 atoms, 45 k-points, spin-polarised): 1.8 h on 16 vCPUs (Intel Xeon).", "r²SCAN single point with Berry-phase polarisation, 127 runs (42 atoms, 120 k-points, spin-polarised): 2.0 to 10 min each on 16 vCPUs, summing to 8.5 h.", "HSE06 single point (42 atoms, 20 k-points, spin-polarised): 3.5 min on 16 vCPUs (Intel Xeon).", "HSE06 DFPT permittivity and Born charges with their ground state, unfinished (42 atoms, 20 k-points, spin-polarised): 16 h on 32 vCPUs (Intel Xeon).", "PBEsol+U single point, 2 runs (42 atoms, spin-polarised): 22 s (16 k-points) and 59 s (84 k-points) on 16 vCPUs.", "PBEsol+U single point with band energies, 3 runs (42 atoms, 84 k-points, spin-polarised): from 71 s (bands at 15 k-points) to 3.5 min (bands at 154 k-points) on 16 vCPUs (AMD EPYC), summing to 6.5 min.", "PBEsol+U DFPT permittivity and Born charges with their ground state (42 atoms, 84 k-points, further k-points of its own for the field's response, spin-polarised): 12 min on 16 vCPUs (AMD EPYC).", "Together these used 670 vCPU-hours."]}}